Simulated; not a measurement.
{"formula": "Y6Bi2Sb3Te", "space_group": "C2/m", "property": "electric field gradients and quadrupole couplings", "method": {"name": "r²SCAN+rVV10", "program": "dft", "known_error": "In our tests on 74 crystals, 83 quadrupole couplings of various elements lay typically 10% from the measured ones, and within 25% four times in five, though small ones can be far off."}, "notes": ["The gradients are for atoms at rest. Vzz is the tensor's principal value of largest size. A coupling is the size of eQVzz/h, for the isotope's tabulated quadrupole moment Q (Stone, IAEA, INDC(NDS)-0833, 2021, and for Bi arXiv:2503.19488). A site's number counts its element's sites in the structure's order. The gradients are calculated with harder PAW data than usual, which can change the gradients at elements other than Bi by about a tenth.", "Spin–orbit coupling is left out, which can move the gradients at and beside Bi, Sb and Te. In our tests it moved some heavy elements' by next to nothing, and Bi's in Bi₂Se₃ by over half."], "caution": "Some of these results are doubtful; see the notes after them.", "structure": {"cell": {"a": 19.154, "b": 4.395, "c": 8.788, "beta": 103.29}, "sites": [["Y", "4i", 0.1656, 0, 0.0862], ["Y", "4i", 0.1693, 0, 0.5811], ["Y", "4i", 0.4989, 0, 0.7571], ["Bi", "4i", 0.3339, 0, 0.168], ["Sb", "2a", 0, 0, 0], ["Sb", "4i", 0.3344, 0, 0.6662], ["Te", "2c", 0, 0, 0.5]], "relaxed_in": "r²SCAN+rVV10", "starting_structure": "a calculated one from the Alexandria database"}, "values": {"sites": {"Y1": {"Vzz_1e21_V_per_m2": 0.12, "asymmetry": 0.37}, "Y2": {"Vzz_1e21_V_per_m2": 2.44, "asymmetry": 0.02}, "Y3": {"Vzz_1e21_V_per_m2": -2.51, "asymmetry": 0.13}, "Bi": {"Vzz_1e21_V_per_m2": 1.57, "asymmetry": 0.19, "Vzz_axis": "at 24° to its shortest bond (to Y)", "isotope": "209Bi", "quadrupole_coupling_size_MHz": 16.1, "highest_NQR_line_MHz": 2.67}, "Sb1": {"Vzz_1e21_V_per_m2": -0.9, "asymmetry": 0.68, "isotope": "121Sb", "quadrupole_coupling_size_MHz": 11.8, "highest_NQR_line_MHz": 3.3}, "Sb2": {"Vzz_1e21_V_per_m2": -0.55, "asymmetry": 0.03, "isotope": "121Sb", "quadrupole_coupling_size_MHz": 7.22, "highest_NQR_line_MHz": 2.17}, "Te": {"Vzz_1e21_V_per_m2": -1.7, "asymmetry": 0.63}}}, "ground_state": {"method": "r²SCAN+rVV10", "program": "dft", "energy_above_hull_meV_per_atom": 3, "magnetic_order": "none"}, "notes_on_the_results": {"notes": ["At Bi, a coarser mesh of k-points changes the gradient by 8%.", "By Löwdin's projections, Bi's p orbital along the axis of Vzz holds 1.33 electrons, and the two across it 1.33 each on average. These counts move charge from anions to cations, so they compare only between sites with like neighbours, and to about 0.03 electron. In our tests an imbalance of under 0.2 electron followed the gradient poorly.", "At Y1, Y2, Y3, Sb1, Sb2 and Te, a coarser mesh of k-points may change the gradient by up to a quarter, or by 0.04 × 10²¹ V/m² where it is small."]}, "run_times": {"this_property": ["r²SCAN+rVV10 single point with electric field gradients, 2 runs (12 atoms, 800 eV cutoff): 54 s (288 k-points) and 83 s (600 k-points) on 16 vCPUs (AMD EPYC).", "r²SCAN+rVV10 single point (12 atoms, 288 k-points): 26 s on 16 vCPUs (AMD EPYC).", "Together these used 43 vCPU-minutes."]}}